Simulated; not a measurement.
{"formula": "Ca2NiAu3Al4", "space_group": "P-4m2", "property": "optical response and colour of a metal", "method": {"name": "r²SCAN", "program": "dft", "known_error": "In our tests on 21 metals, its reflectance near 633 nm missed the measured one by 4 percentage points in the median, but by 19 to 28 in copper, TiN and AuAl₂, and in an earlier test by 38 in VN."}, "notes": ["The spectrum is that of independent particles, without local fields or spin–orbit coupling. The free electrons' damping isn't calculated, but taken as 0.1 eV. The transitions between bands are smeared by 0.1 eV, and their lifetimes, which would smooth peaks and dips, are left out.", "A reflectance is a flat surface's at normal incidence, and the colour is that of its mirror reflection in daylight. They and ε are means over polarisations. The film is free-standing and has that mean ε, and the sunlight is AM1.5G. The sphere is far smaller than the wavelength, and a value for a range is a mean over photon energy. The dip is the lowest clear local minimum from 390 to 750 nm, and its place is only rough.", "r²SCAN puts the filled d bands of Au too high, so any transitions from them begin too low, in a true metal by some tenths of an eV.", "The lowest plasmon is taken as the first energy at which ε₁ rises through zero with an ε₂ under 2, or under 5 if that zero is sharp. The strongest peak of energy loss can lie far higher. Over 8 eV ε₁ often grazes zero, so the plasmon can be many eV wide, and another zero could have counted. Its energy hasn't been tested against measurement."], "values": {"unscreened_plasma_energy_of_free_electrons_eV": 4.84, "least_unscreened_plasma_energy_over_polarisations_eV": 2.62, "polarisation_of_plasmon_and_onset": "across c", "lowest_plasmon_eV": 11.84, "interband_onset_eV": null, "reflectance_percent": {"450 nm": 62, "550 nm": 60, "633 nm": 63, "650 nm": 64}, "permittivity_at_633_nm": {"ε1": -8.8, "ε2": 14}, "dip_in_reflectance": {"wavelength_nm": 480, "reflectance_percent": 59}, "interband_ε2": {"0.5 eV": 87, "0.75 eV": 83, "1 eV": 38, "1.25 eV": 21, "1.5 eV": 17, "2 eV": 13, "3 eV": 6.9, "5 eV": 5.4}, "plasmonic_quality_−ε1/ε2_at_633_nm": 0.64, "colour_CIELAB": {"L*": 82, "a*": 2, "b*": 0, "C*": 2}, "sunlight_absorbed_by_an_opaque_piece_percent": 30, "daylight_through_a_10_nm_film_percent": 31, "width_of_hyperbolic_range_eV": 0.0, "absorption_of_a_small_sphere_in_water_um2_per_um3": {"400 to 700 nm": 23, "700 to 1350 nm": 4.6}, "mean_interband_ε2_from_800_to_2500_nm": 49}, "structure": {"cell": {"a": 4.258, "c": 10.616}, "sites": [["Ca", "2g", 0, 0.5, 0.2442], ["Ni", "1a", 0, 0, 0], ["Au", "1b", 0.5, 0.5, 0], ["Au", "2g", 0, 0.5, 0.6402], ["Al", "1c", 0.5, 0.5, 0.5], ["Al", "1d", 0, 0, 0.5], ["Al", "2g", 0, 0.5, 0.8798]], "relaxed_in": "r²SCAN", "starting_structure": "a calculated one from the Alexandria database"}, "ground_state": {"method": "r²SCAN", "program": "dft", "energy_above_hull_meV_per_atom": 94, "magnetic_order": "none"}, "notes_on_the_results": {"notes": ["The free electrons' plasma energy is 4.84 eV (5.6 across c and 2.6 along c). The plasmon is given for light polarised across c, where the crystal conducts best. With the transitions between bands, the lowest plasmon lies at 11.84 eV, where that polarisation's ε₁ rises through zero and ε₂, with the free electrons' part, is 1.3.", "For light polarised across c, the ε₂ of the transitions between bands is already over 1 at 0.3 eV, the lowest energy that is looked at, so no onset is given. A clear window, in which it stays under 1 just above the plasmon, is looked for only where the plasmon lies under 5 eV.", "At 633 nm, by axis, ε is −6.5 + 13i across c and −13 + 16i along c. Depending on the polarisation, it reflects 59% across c and 70% along c, a contrast of 11 points.", "Between 0.5 and 5 eV, a small sphere of it in water absorbs with its most prominent peak at 3.76 eV, where its cross-section for each volume is 72 μm² per μm³ and ε is −2.3 + 5.2i for the polarisation that absorbs most. The sphere's plasmon needs ε₁ near −3.5 and a small ε₂.", "From 3.97 eV to 4.58 eV, ε₁ is negative for one polarisation and positive for another, and that is the widest of several such stretches. But to count as hyperbolic it has to be larger in size than ε₂ in both, and no such range is 0.05 eV wide. Within that stretch it comes nearest at 4.24 eV, where ε is −2.1 + 5.2i across c and 1.1 + 6.2i along c."]}, "run_times": {"this_property": ["r²SCAN single point with independent-particle optics (10 atoms, 294 k-points, 147-point k-mesh for the optics, 129 bands, k·p interpolation between the k-points): 2.0 min on 4 vCPUs (Intel Xeon)."]}}